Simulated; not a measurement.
{"formula": "Yb5Ge3", "space_group": "P6_3/mcm", "property": "plasma frequency and Fermi velocity", "method": {"name": "r²SCAN", "program": "The DFT code and BoltzTraP2 26.3.1", "known_error": "In our tests on 28 metals, its plasma frequencies missed the measured ones by 13% in the median and were mostly too high, most of all in the magnets Fe and FeSn, at 1.7 and 2.6 times the measured."}, "notes": ["BoltzTraP2 interpolated the bands from 288 irreducible k-points. The sums over the Fermi surface are at 300 K, without spin–orbit coupling, averaged over magnetic domains. The plasma frequency is Drude's, unscreened. All electrons are taken to have one mean free path λ, which isn't calculated. Correlations that make electrons heavier are left out.", "These are the figures of the magnetic order that is given, and can change much with that order.", "The remaining notes are on the crystal's structure and ground state.", "A real form can lie above another if it is made at high pressure or temperature. DFT can also misrank two forms, as r²SCAN puts rutile above anatase, and hcp Co above bcc.", "r²SCAN binds trivalent Yb too weakly, by about 0.6 eV for each Yb atom beyond its usual error, and divalent YbCl₂ by 0.4, in our tests against measurement. It also puts Yb's filled 4f levels too high, which narrows the gap of a compound of divalent Yb or closes it."], "caution": "The crystal's structure or ground state is in some doubt; see the notes after the results.", "values": {"plasma_frequency_eV": 0.8, "rms_fermi_velocity_1e5_m_per_s": 0.43, "resistivity_times_mean_free_path_1e-16_ohm_m2": 62.9, "lowest_plasma_frequency_eV": 0.63, "highest_plasma_frequency_eV": 1.07, "resistivity_times_mean_free_path_along_best_axis_1e-16_ohm_m2": 46.7, "resistivity_times_mean_free_path_along_worst_axis_1e-16_ohm_m2": 76.0, "spin_polarisation_of_current_percent": 53}, "structure": {"cell": {"a": 8.557, "c": 6.514}, "sites": [["Yb", "4d", "1/3", "2/3", 0], ["Yb", "6g", 0.2739, 0, 0.25], ["Ge", "6g", 0.622, 0, 0.25]], "relaxed_in": "r²SCAN", "starting_structure": "a measured one from the Crystallography Open Database"}, "ground_state": {"method": "r²SCAN", "program": "dft", "energy_above_hull_meV_per_atom": 17, "magnetic_order": "ferrimagnetic", "kind_of_order_is_decided_in_this_method": false}, "notes_on_the_results": {"notes": ["The plasma frequency is 0.63 eV in the ab plane and 1.07 along c, with a root mean square of 0.80.", "The resistivity times λ is 76.0 × 10⁻¹⁶ Ω m² in the ab plane and 46.7 along c, with a harmonic mean of 62.9.", "The mean plasma frequency is 0.70 eV for the majority spin and 0.39 eV for the minority spin, which add in squares. In these sums the two spins have 0.55 and 2.87 states per eV and atom, with root-mean-square velocities of 0.94 and 0.23 × 10⁵ m/s. With one relaxation time, the current's spin polarisation is 53%, in favour of the majority spin.", "The remaining notes are on the crystal's structure and ground state.", "The crystal lies 17 meV per atom above another structure of this formula, one built by analogy with a form of Yb₅Sn₃, in space group I4/mcm.", "The magnetic order is undecided, since the lowest states are too close to rank with confidence. DFT often gives a metal weak moments that the real one lacks, so this one's may not be real.", "Spin–orbit coupling takes the ground state's density of states at the Fermi level from 2.69 to 4.58 per eV per atom. So large a change may come from a sharp peak, and is then unreliable.", "Spin–orbit coupling takes the ground state's largest spin moment from 0.32 to 0.21 μB."]}, "run_times": {"this_property": ["r²SCAN single point with band energies, 8 runs (16 atoms, 288 k-points, spin-polarised): from 2.0 min (bands at 52 k-points) to 3.5 min (bands at 160 k-points) on 16 vCPUs (AMD EPYC), summing to 22 min.", "BoltzTraP2, band interpolation and Boltzmann transport, 3 runs (16 atoms): from 7 s (49 bands, 52 irreducible k-points) to 7 s (50 bands, 288 irreducible k-points) on 4 vCPUs (AMD EPYC), summing to 21 s.", "Together these used 5.9 vCPU-hours."]}}